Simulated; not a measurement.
{"step": "MoOCl4* → MoCl4* + O*", "covered_by": "B*, 26 in the cell, or 23.2 a nm²", "face": "Mo(110)", "about": "Part of a network of reactions for the thermal atomic layer deposition of Mo on itself. The slab was cut from the crystal at rev-vdW-DF2's lattice (a = 3.149 Å), and is 6.7 Å thick, with its lowest 50% of atoms held. In rev-vdW-DF2's tests of this slab with Cl, CO and an adatom, a finer k-mesh than the energies' moved an energy of adsorption by up to 0.03 eV (1.5%), a wider cell (where the site was the same) by 0.02 eV (0.8%), and more held layers by 0.02 eV (0.9%), where the percentages are of those energies' mean size. ", "method": "Plane-wave PAW DFT in our DFT code. rev-vdW-DF2 made the structures and vibrations, from starts that learned potentials proposed, and r²SCAN+rVV10, optB88-vdW and RPBE are single points on those structures. optB88-vdW is close kin to rev-vdW-DF2, so their agreement shows little. RPBE has no dispersion, so it binds large fragments too weakly, to the slab and to each other. A star marks what is adsorbed. Energies are electronic, with no zero-point energy unless they say so. PET-MAD ran with D3 dispersion. The slab is Mo64, with its lowest 32 atoms held, in a cell of 1.12 nm² by 27.5 Å, with a dipole correction. Its k-mesh is 2×2 shifted for structures and 3×3 for energies, which are extrapolated from a Gaussian smearing of 0.2 eV. Each energy had a search for lower electronic states. rev-vdW-DF2's also tested for a magnet, and the other methods have spin only where it found one. In a bond or a structure the slab's atoms are marked (s) and the layer's (l), and z is from the slab's highest atom under the layer alone. Atoms count as bonded within 1.22 times the sum of their covalent radii plus 0.1 Å, and hollows of different stacking aren't told apart. Wavenumbers are with the slab held still, so by the reduced mass the stretch of a bond to one of its atoms is too low, by up to about half where that atom is much the lighter. The layer is held still too, so the stretch of a heavy atom's bond to one of its light atoms can be several times too low. The layer serves as the surface. Its atoms stay near their places in the lowest arrangement found in which all touch the slab, and none of the slab's moves by over about 1.8 Å. Each energy is taken against that layer alone. Whatever the equation names is added to the whole layer. Whether such a layer would form, or last at a process's temperature, isn't tested here. Each reactant and product is at its lowest found, in a cell of its own with the whole layer. But MoOCl4* was sought by landing the free molecule, so a lower form may lie behind a barrier. A path may pass through such a form, and the values still count from the given one.", "the_layer_alone_in_rev-vdW-DF2": {"copies_by_their_bonds": {"B to 3 Mo": 22, "B to 4 Mo": 4}, "contacts_of_bonding_length_between_copies": {"B–B": 40}}, "search": "The learned potential PET-MAD began 18 scans and 40 guesses with the bonds half made, and refined the lowest. DFT tried 4 of its lowest paths, and a lower one may exist. Moves between sites are taken to be faster than the step.", "known_errors": ["Against 15 barriers of small molecules on Ru, Rh, Ir and NiAl, derived from measurements (three are those of functionals that match molecular beams, one of them RPBE), the mean absolute error was 0.41 eV (46% of the mean size) in rev-vdW-DF2, 0.50 (55%) in r²SCAN+rVV10, 0.35 (39%) in optB88-vdW and 0.16 (18%) in RPBE. On average rev-vdW-DF2 put the 7 from the gas 0.56 eV (77%) too low, the 5 splittings on the surface 0.29 eV (31%) too low and the 3 recombinations 0.28 eV (22%) too high. In rev-vdW-DF2, 29 differences between them of over 0.2 eV (0.87 on average) were 58% off, and 86% had the right sign. So rev-vdW-DF2 missed our pass mark (0.2 eV and 25%, with differences under 50% off and 85% right in sign). RPBE met it. Trends between faces are barely tested. No measured case had a halogen, a precursor or a large ligand, or was on Mo or a silicide.", "In all 26 whole reactions that were checked against tabulated enthalpies (of metal halides, carbonyls and RuO₄), all four methods put the way from the gaseous precursor to the film too far uphill, by a mean 1.6 to 1.9 eV a molecule (47% to 57% of the mean size). Their spread doesn't show this error, and how it's shared among the steps is unknown.", "That check is of clean faces. Among spectators only two values were checked, water's binding among O on Ru and CO's barrier to burning among O on Rh (with 0.44 of a layer, against the measured 0.5), and the mean absolute error was 0.18 eV (20% of the mean size) in rev-vdW-DF2, 0.33 (37%) in r²SCAN+rVV10, 0.18 (21%) in optB88-vdW and 0.27 (30%) in RPBE. These are too few for a pass.", "A lower arrangement may exist. A fragment that is no step's reactant has seldom had such a start.", "Of 161 random states and tops on covered faces, a search twice as long from another seed found one lower by over 0.1 eV for 29 (18%), by 1.12 eV at most, and only a higher one for 25. It found one for 1 of the 2 that had none.", "In 14 random cases with no spin in the narrower cells, VASP's r²SCAN+rVV10 gave the saddles' heights over their two ends within 0.008 eV of this program's on average (1.0% of their mean size), and 0.04 eV at worst."], "outcome": "The top is a saddle that was converged on DFT's forces, with a negative curvature along its mode. DFT relaxations from its two sides gave the structures before and after it. Those could stop at 0.05 eV/Å, so either may be a shelf and no true minimum. The Mo–O distance is already 2.58 Å in the minimum before this saddle, which is past what counts as a bond. ", "top_above_the_reactants_eV": {"covered": {"rev-vdW-DF2": 1.01, "r²SCAN+rVV10": 0.97, "optB88-vdW": 0.98, "RPBE": 0.67, "range": "0.34 eV, 37% of their mean size (0.04 eV without RPBE)"}, "clean": {"rev-vdW-DF2": 0.16, "r²SCAN+rVV10": 0.18, "optB88-vdW": 0.12, "RPBE": 0.12}}, "top_above_the_free_molecule_eV": {"covered": {"rev-vdW-DF2": -0.99, "r²SCAN+rVV10": -1.41, "optB88-vdW": -1.14, "RPBE": -0.01, "range": "1.40 eV, 158% of their mean size (0.42 eV without RPBE)", "signs": "too near zero to tell"}, "clean": {"rev-vdW-DF2": -5.92, "r²SCAN+rVV10": -6.61, "optB88-vdW": -5.86, "RPBE": -3.76}}, "rise_of_the_top_from_the_clean_face_eV": {"rev-vdW-DF2": 4.92, "r²SCAN+rVV10": 5.2, "optB88-vdW": 4.72, "RPBE": 3.75, "range": "1.45 eV, 31% of their mean size (0.48 eV without RPBE)", "signs": "agree"}, "rates": {"about": "By transition-state theory, at kT/h over the highest in free energy of the top and the two sides, with no tunnelling, diffusion or count of equivalent paths. Where two fragments meet, a constant is per site, and is to be multiplied by both coverages. The adsorbate's atoms vibrate harmonically on a rigid slab, with imaginary modes and those under 50 cm⁻¹ raised to that, which understates the entropy of what is loosely bound. They leave out the layer's own vibrations and the entropy of its arrangements. The products apart have no energy here, so no rise to them is counted.", "°C": [200, 300, 400], "forward": {"rev-vdW-DF2_zero_point_change_to_the_top_eV": -0.01, "rev-vdW-DF2_prefactor_over_the_top_at_300_°C_per_s": "1.7e+13", "log10_rate_constant_per_s": {"rev-vdW-DF2": [2.6, 4.4, 5.8], "r²SCAN+rVV10": [3.0, 4.8, 6.1], "optB88-vdW": [2.9, 4.7, 6.0], "RPBE": [6.2, 7.4, 8.3], "range": [3.6, 3.0, 2.5], "range_without_RPBE": [0.4, 0.4, 0.3]}}, "from_the_gas": {"about": "Of an ideal gas that is trapped at every collision, and then either leaves or takes this step, on 15 sites a nm².", "collisions_per_site_and_s_at_10_Pa": [5100.0, 4600.0, 4300.0], "log10_chance_per_collision": {"rev-vdW-DF2": [0.0, 0.0, 0.0], "r²SCAN+rVV10": [0.0, 0.0, 0.0], "optB88-vdW": [0.0, 0.0, 0.0], "RPBE": [-4.5, -4.3, -4.2], "range": [4.5, 4.3, 4.2], "range_without_RPBE": [0.0, 0.0, 0.0]}}}, "in_rev-vdW-DF2": {"apart": {"MoOCl4*": "Cl to 1 B; O to 1 B", "MoCl4*": "Mo to 6 B and 1 Mo; Cl to 1 B (×2)"}, "along_the_path": {"before": {"eV_against_the_top_on_the_structures_mesh": -1.5, "parting_Mo1–O6_Å": 2.58, "bonded": "Mo to 2 B; Cl to 1 B; O to 2 B"}, "top": {"eV_against_the_top_on_the_structures_mesh": 0.0, "parting_Mo1–O6_Å": 3.76, "bonded": "Cl to 1 B; O to 2 B"}, "after": {"eV_against_the_top_on_the_structures_mesh": -0.18, "parting_Mo1–O6_Å": 4.23, "bonded": "O to 2 B"}}, "at_the_top": {"bonds_to_the_slab_Å": {"Cl4–B(l)": [2.28], "O6–B(l)": [1.36, 1.48]}, "own_bonds_Å": {"Mo1–Cl2": 2.23, "Mo1–Cl3": 2.23, "Mo1–Cl4": 2.27, "Mo1–Cl5": 2.24}, "bader_charge_e": -1.5, "bader_charges_e": {"Mo1": 1.71, "Cl2": -0.4, "Cl3": -0.4, "Cl4": -0.41, "Cl5": -0.42, "O6": -1.57}, "work_function_eV": {"the_layer_alone": 5.95, "with_it": 5.34}, "moment_of_the_cell_μB": 1.77, "wavenumbers_cm-1": "10i 13 17 30 41 50 78 96 99 107 112 270 335 393 425 431 545 772", "structure_Å": "Mo1 0.00 0.00 5.18; Cl2 -2.18 -0.47 5.12; Cl3 0.52 2.16 5.04; Cl4 0.94 -1.12 3.44; Cl5 0.95 -0.91 6.99; O6 -2.09 1.81 2.63; B(l) 0.21 -0.59 1.35; B(l) -0.90 2.21 1.84; B(l) -2.59 1.23 1.50"}}, "notes": ["MoOCl4* is bound differently on the clean face (Mo to 4 Mo; Cl to 3 Mo (×2); Cl to 2 Mo; O to 3 Mo), so the two faces' values are of unlike states.", "MoOCl4* is taken as it lands from the gas, with no full bond from its Mo to the slab. A form with one may be much lower, and may be the one in which it lands on another face.", "The two faces' tops are bound in unlike ways, so their difference includes a change of path."], "doubts": ["Some of these results are doubtful; see the notes after them."], "notes_on_the_results": {"doubts": ["In rev-vdW-DF2 2 of 5 starts of MoOCl4* didn't stay as they were. The lowest of those became MoOCl3* + Cl*, 0.17 eV below the given state, which may be short-lived.", "In rev-vdW-DF2 2 of 4 starts of MoOCl4* on the clean face didn't stay as they were. The lowest of those became MoOCl2* + 2 Cl*, 1.17 eV below the given state, which may be short-lived.", "On PET-MAD 63 of 64 starts of MoOCl4* on the clean face broke up, so it may split as it lands. Its state is only the lowest that stayed whole.", "In rev-vdW-DF2 1 of 2 starts of MoCl4* didn't stay as they were. The lowest of those became MoCl3* + Cl*, 1.50 eV above the given state, which may be short-lived.", "In rev-vdW-DF2 4 of 5 starts of MoCl4* on the clean face didn't stay as they were. The lowest of those became MoCl2* + 2 Cl*, 0.98 eV below the given state, which may be short-lived.", "On PET-MAD 63 of 64 starts of MoCl4* on the clean face broke up, so it may split as it lands. Its state is only the lowest that stayed whole."]}, "run_times": ["a search for a fragment's layers with the learned potential PET-MAD (90 atoms): 1,291 s on 16 vCPUs (AMD EPYC).", "anneals by molecular dynamics, and relaxations with a learned potential, and not DFT (90 atoms): 108 s on one shared H100.", "relaxations with a learned potential, and not DFT (90 atoms): 1 s on one shared H100.", "rev-vdW-DF2 relaxation of a slab in our DFT code, 5 runs (90 atoms): 45 to 156 s each on 16 vCPUs (AMD EPYC, Intel Xeon).", "rev-vdW-DF2 single point on a slab in our DFT code, with a search for lower electronic states, 4 runs (90 to 96 atoms): 60 to 1,222 s each on 16 vCPUs (AMD EPYC, Intel Xeon).", "a search for a fragment's poses with the learned potential PET-MAD (96 atoms): 953 s on 16 vCPUs (Intel Xeon).", "a search for a step's saddles with the learned potential PET-MAD (96 atoms): 4,105 s on 16 vCPUs (Intel Xeon).", "rev-vdW-DF2 search for a saddle and its ends in our DFT code, with the learned potential PET-MAD choosing the steps, 3 runs (96 atoms): 2,759 to 5,571 s each on 16 vCPUs (AMD EPYC, Intel Xeon).", "r²SCAN+rVV10 single point on a slab in our DFT code, with a search for lower electronic states, 2 runs (90 to 96 atoms): 189 to 642 s each on 16 vCPUs (AMD EPYC, Intel Xeon).", "optB88-vdW single point on a slab in our DFT code, with a search for lower electronic states, 2 runs (90 to 96 atoms): 83 to 485 s each on 16 vCPUs (AMD EPYC, Intel Xeon).", "RPBE single point on a slab in our DFT code, with a search for lower electronic states, 2 runs (90 to 96 atoms): 106 to 477 s each on 16 vCPUs (AMD EPYC, Intel Xeon).", "rev-vdW-DF2 relaxation of a held top in our DFT code, with the learned potential PET-MAD choosing the steps (96 atoms): 320 s on 16 vCPUs (Intel Xeon).", "rev-vdW-DF2 force constants of an adsorbate by finite differences in our DFT code (96 atoms): 1,362 s on 16 vCPUs (AMD EPYC)."]}